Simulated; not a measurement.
{"step": "Zr(N(CH3)2)2* + H* → Zr(N(CH3)2)* + HN(CH3)2*", "face": "D0₂₃-ZrAl₃(110)", "about": "Part of a network of reactions for the thermal atomic layer deposition of ZrAl3 on itself. The slab was cut from the crystal at rev-vdW-DF2's lattice (a = 4.007, c = 17.296 Å), and is 8.6 Å thick, with its lowest 57% of atoms held and Al outermost. In rev-vdW-DF2 it had the lowest surface energy of 26 endings of 5 low-index faces that aren't polar, each in its smallest cell, at chemical potentials midway between those of the film's equilibria with its two neighbouring solids. In rev-vdW-DF2's tests of this slab with Cl, CO and an adatom, a finer k-mesh than the energies' moved an energy of adsorption by up to 0.03 eV (1.9%), a wider cell (where the site was the same) by 0.01 eV (0.7%), and more held layers by 0.05 eV (3.6%), where the percentages are of those energies' mean size. The film is taken to be this form of the crystal, though it may grow in another, or be amorphous.", "method": "Plane-wave PAW DFT in our DFT code. rev-vdW-DF2 made the structures and vibrations, from starts that learned potentials proposed, and r²SCAN+rVV10, optB88-vdW and RPBE are single points on those structures. optB88-vdW is close kin to rev-vdW-DF2, so their agreement shows little, and RPBE has no dispersion, so it binds large fragments too weakly. A star marks what is adsorbed. Each fragment is alone in its cell on a clean face, where a film that grows is crowded and rough. Energies are electronic, with no zero-point energy unless they say so. The slab is Al66Zr18, with its lowest 48 atoms held, in a cell of 1.47 nm² by 27.5 Å, with a dipole correction. Its k-mesh is 2×2 shifted for structures and 3×3 shifted for energies, which are extrapolated from a Gaussian smearing of 0.2 eV. Each energy had a search for lower electronic states. rev-vdW-DF2's also tested for a magnet, and the other methods have spin only where it found one. Wavenumbers are with the slab held still, so by the reduced mass the stretch of a bond to one of its atoms is too low, by up to about half where that atom is much the lighter. Reactants and products are each at their lowest found, and apart, from runs that aren't among those timed here. Atoms count as bonded within 1.22 times the sum of their covalent radii plus 0.1 Å, and hollows of different stacking aren't told apart.", "search": "The learned potential PET-MAD began 18 scans and 40 guesses with the bonds half made, and refined the lowest, which it also tried at 24 other places. Another learned potential climbed from 32 copies of the lowest tops. DFT tried 3 of the lowest paths, and a lower one may exist. Moves between sites and conformers are taken to be faster than the step. One calculator jumped between all these structures, which is the likely cause of any warning on its trajectory's energy.", "known_errors": ["Against 15 barriers of small molecules on Ru, Rh, Ir and NiAl, derived from measurements (three are those of functionals that match molecular beams, one of them RPBE), the mean absolute error was 0.41 eV (46% of the mean size) in rev-vdW-DF2, 0.50 (55%) in r²SCAN+rVV10, 0.35 (39%) in optB88-vdW and 0.16 (18%) in RPBE. On average rev-vdW-DF2 put the 7 from the gas 0.56 eV (77%) too low, the 5 splittings on the surface 0.29 eV (31%) too low and the 3 recombinations 0.28 eV (22%) too high. In rev-vdW-DF2, 29 differences between them of over 0.2 eV (0.87 on average) were 58% off, and 86% had the right sign. So rev-vdW-DF2 missed our pass mark (0.2 eV and 25%, with differences under 50% off and 85% right in sign). RPBE met it. Trends between faces are barely tested. No measured case had a halogen, a precursor or a large ligand, or was on Mo or a silicide.", "In all 26 whole reactions that were checked against tabulated enthalpies (of metal halides, carbonyls and RuO₄), all four methods put the way from the gaseous precursor to the film too far uphill, by a mean 1.6 to 1.9 eV a molecule (47% to 57% of the mean size). Their spread doesn't show this error, and how it's shared among the steps is unknown.", "A random 162 steps were searched again on PET-MAD alone, about three times as hard and from another seed. In rev-vdW-DF2 its top was over 0.1 eV lower (about 14% of a typical barrier) in 24, and that much higher in 11. Only 10 of the lower ones were converged saddles that lead to the products, and those were at most 0.5 eV lower.", "As a test of the program alone, VASP made r²SCAN+rVV10 single points on the same structures for 1099 steps of smaller fragments without spin. Its barriers differed from our DFT code's by a mean 0.004 eV (0.6% of their mean size), and by at most 0.03."], "outcome": "The top is a saddle that was converged on DFT's forces, with a negative curvature along its mode. DFT relaxations from its two sides gave the structures before and after it. Those could stop at 0.05 eV/Å, so either may be a shelf and no true minimum. It's the highest point of a path of several stages, not all of which DFT followed.", "top_above_the_reactants_eV": {"rev-vdW-DF2": 1.41, "r²SCAN+rVV10": 1.49, "optB88-vdW": 1.44, "RPBE": 0.97, "range": "0.52 eV, 39% of their mean size (0.08 eV without RPBE)"}, "reaction_energy_eV": {"rev-vdW-DF2": 0.66, "r²SCAN+rVV10": 0.68, "optB88-vdW": 0.7, "RPBE": 0.11, "range": "0.59 eV, 110% of their mean size (0.04 eV without RPBE)", "signs": "agree"}, "rates": {"about": "By transition-state theory, at kT/h over the highest in free energy of the top and the two sides, with no tunnelling, diffusion or count of equivalent paths. Where two fragments meet, a constant is per site, and is to be multiplied by both coverages. The adsorbate's atoms vibrate harmonically on a rigid slab, with imaginary modes and those under 50 cm⁻¹ raised to that, which understates the entropy of what is loosely bound.", "°C": [200, 300, 400], "forward": {"rev-vdW-DF2_zero_point_change_to_the_top_eV": 0.16, "rev-vdW-DF2_prefactor_over_the_top_at_300_°C_per_s": "1.4e+14", "log10_rate_constant_per_s": {"rev-vdW-DF2": [-2.6, 0.3, 2.4], "r²SCAN+rVV10": [-3.5, -0.4, 1.8], "optB88-vdW": [-2.9, 0.1, 2.2], "RPBE": [2.1, 4.2, 5.7], "range": [5.6, 4.6, 3.9], "range_without_RPBE": [0.9, 0.7, 0.6]}}, "backward": {"rev-vdW-DF2_zero_point_change_to_the_top_eV": -0.04, "rev-vdW-DF2_prefactor_over_the_top_at_300_°C_per_s": "6.1e+12", "log10_rate_constant_per_s": {"rev-vdW-DF2": [5.2, 6.6, 7.5], "r²SCAN+rVV10": [4.6, 6.0, 7.1], "optB88-vdW": [5.4, 6.7, 7.6], "RPBE": [4.1, 5.6, 6.7], "range": [1.3, 1.1, 0.9], "range_without_RPBE": [0.8, 0.7, 0.5]}}}, "in_rev-vdW-DF2": {"apart": {"Zr(N(CH3)2)2*": "Zr to 5 Al; N to 1 Al (×2)", "H*": "H to 2 Al", "Zr(N(CH3)2)*": "Zr to 5 Al", "HN(CH3)2*": "N to 1 Al"}, "along_the_path": {"before": {"eV_against_the_top_on_the_structures_mesh": -0.87, "parting_Zr1–N6_Å": 2.4, "forming_N6–H20_Å": 1.03, "bonded": "Zr to 5 Al"}, "top": {"eV_against_the_top_on_the_structures_mesh": 0.0, "parting_Zr1–N6_Å": 3.1, "forming_N6–H20_Å": 1.03, "bonded": "Zr to 5 Al"}, "after": {"eV_against_the_top_on_the_structures_mesh": -0.48, "parting_Zr1–N6_Å": 3.98, "forming_N6–H20_Å": 1.03, "bonded": "Zr to 5 Al; N to 1 Al"}}, "at_the_top": {"bonds_to_the_slab_Å": {"Zr1–Al(s)": [2.79, 2.83, 2.9, 2.95, 2.96]}, "own_bonds_Å": {"C2–N6": 1.47, "N6–C7": 1.47, "Zr1–C11": 2.79, "Zr1–N15": 2.05, "C11–N15": 1.45, "N15–C16": 1.44}, "bader_charge_e": 0.64, "bader_charges_e": {"Zr1": 1.25, "C2": 0.31, "N6": -1.08, "C7": 0.29, "C11": 0.3, "N15": -1.15, "C16": 0.36}, "work_function_eV": {"clean": 4.21, "with_it": 3.33}, "largest_move_of_a_slab_atom_Å": 0.4, "wavenumbers_cm-1": "124i 41 45 51 71 79 83 93 115 120 140 163 186 196 230 270 276 296 319 380 504 842 900 951 993 1043 1048 1053 1103 1112 1154 1167 1223 1228 1378 1382 1386 1402 1405 1412 1423 1430 1434 1442 1448 1462 1463 2783 2848 2861 2881 2893 2898 2906 2957 2990 2994 3000 3033 3245", "structure_Å": "Zr1 0.00 0.00 1.27; C2 -2.76 1.57 3.30; H3 -3.40 1.54 4.19; H4 -1.72 1.75 3.61; H5 -3.07 2.39 2.64; N6 -2.81 0.30 2.55; C7 -2.44 -0.88 3.35; H8 -2.51 -1.78 2.73; H9 -3.10 -1.00 4.24; H10 -1.41 -0.75 3.72; C11 1.48 -0.39 3.60; H12 1.11 -0.59 4.62; H13 1.29 -1.32 3.01; H14 2.59 -0.28 3.64; N15 0.84 0.76 2.98; C16 1.13 2.00 3.66; H17 2.22 2.21 3.68; H18 0.79 1.98 4.72; H19 0.64 2.84 3.14; H20 -3.78 0.16 2.21; Al(s) -0.06 -0.03 -1.51; Al(s) -2.58 0.48 0.05; Al(s) -0.59 2.49 0.08; Al(s) 0.49 -2.53 -0.16; Al(s) 2.49 -0.55 -0.23"}}, "run_times": ["a search for a fragment's poses with the learned potential PET-MAD (103 atoms): 1,069 s on 16 vCPUs (AMD EPYC).", "a search for a step's saddles with the learned potential PET-MAD (104 atoms): 3,313 s on 16 vCPUs (Intel Xeon).", "rev-vdW-DF2 search for a saddle and its ends in our DFT code, with the learned potential PET-MAD choosing the steps, 2 runs (104 atoms): 752 to 1,711 s each on 16 vCPUs (AMD EPYC, Intel Xeon).", "rev-vdW-DF2 relaxation of a slab in our DFT code (84 atoms): 34 s on 16 vCPUs (Intel Xeon).", "rev-vdW-DF2 single point on a slab in our DFT code, with a search for lower electronic states, 3 runs (84 to 104 atoms): 20 to 604 s each on 16 vCPUs (AMD EPYC, Intel Xeon).", "r²SCAN+rVV10 single point on a slab in our DFT code, with a search for lower electronic states, 2 runs (84 to 104 atoms): 112 to 158 s each on 16 vCPUs (AMD EPYC).", "optB88-vdW single point on a slab in our DFT code, with a search for lower electronic states, 2 runs (84 to 104 atoms): 55 to 71 s each on 16 vCPUs (AMD EPYC).", "RPBE single point on a slab in our DFT code, with a search for lower electronic states, 2 runs (84 to 104 atoms): 30 to 32 s each on 16 vCPUs (AMD EPYC).", "searches for saddles and their ends with a learned potential, and not DFT (104 atoms): 19 s on one shared H100.", "rev-vdW-DF2 force constants of an adsorbate by finite differences in our DFT code, 4 runs (104 atoms): 411 to 1,369 s each on 16 vCPUs (AMD EPYC, Intel Xeon)."]}